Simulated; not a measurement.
{"stack_from_the_bottom_up": "NiAl(110) | 4 atomic planes of Ru(0001) | NiAl(110)", "subject": "The electrical resistance and the adhesion of a thin crystalline layer between two conductors, as at the floor of a via in a chip's wiring.", "series": ["Conductors on both sides of 4 atomic planes of Ru(0001) (what changes is the conductor, and with it the match of the lattices)", "Liners between two crystals of NiAl(110) (what changes is the liner, which is one sheet, a film of about 1 nm, or a few such films)"], "method": {"structure": "Plane-wave PAW r²SCAN in our DFT code, at 0 K, with a smooth cutoff centred on 480 eV and no spin–orbit coupling. The slab has 192 atoms and 82 Å², with vacuum beyond it and a dipole correction. Its crystals share one plane lattice, at which each bulk was relaxed along the normal. Each lead's outer planes keep that bulk's spacing, and the upper ones move as one block. The rest was relaxed with 10 k-points in the plane and 0.2 eV of Gaussian smearing, without spin.", "search": "The learned potentials PET-MAD-XS and PET-MAD proposed forms, in 360 relaxations and short anneals. Those varied each crystal's translation and twin, and the number of each lead's atoms at its face (by whole formula units), which come from or go to its bulk. 2 of 2 independent searches ended within 0.01 J/m² of PET-MAD's lowest. r²SCAN relaxed 3 forms, and the lowest that kept both leads' crystals whole is given. The faces, their terminations and orientation, and the repeat were chosen, and not searched. The interfaces were kept sharp, so mixing and reaction weren't tried.", "resistance": "Landauer transmission at zero bias between two semi-infinite perfect crystals, from plane-wave PAW DFT in our DFT code, in r²SCAN, PBEsol and LAK (the meta-GGA of Lebeda, Aschebrock and Kümmel), all on one structure. The junction's potential comes from a slab of 332 atoms, with about 15 Å or more of each crystal, k-points that span 38 Å or more, a Gaussian smearing of 0.1 eV and no search for lower electronic states. Each crystal's potential comes from a bulk run of its own. The plane waves fade out smoothly around 480 eV in r²SCAN, 360 eV in PBEsol and 570 eV in LAK. The conductance per area, G, is averaged over the electrons' energies at 300 K, with the atoms at rest, and is summed over 58 inequivalent k-points in r²SCAN, on a fixed mesh of 14×8. With G₁ and G₂ the perfect crystals' ballistic conductances, the specific resistance is 1/G − (1/G₁ + 1/G₂)/2, a formula that takes the arriving electrons' directions to be randomised. 1 fΩ m² is 10⁻¹⁵ Ω m².", "adhesion": "The work of adhesion parts two materials. A bare lead is left with a perfect, pure face, for which any atoms come from or go to its bulk, and a film stays on its other side. The stack has the same layers from both ends, so only its upper side was parted. Each half keeps the stack's plane lattice, and was shaken and relaxed by r²SCAN, with no search for reconstructions. The energies are single points with 22 k-points and 0.15 eV of smearing, extrapolated to none, each with a search for lower electronic states, which tries other magnetic orders in r²SCAN only. PBEsol and RPBE use r²SCAN's structures, scaled evenly to their own mean volume of the two leads."}, "checks_and_errors": {"resistance": "This method missed its lab check. On sharp joins of 27 pairs of elemental metals, the main method differed from the resistances measured in cold, mostly sputtered multilayers by a factor of 1.8 on average, with 16 too high, and several off by over threefold. A magnet counted by a quarter of the sum of its two spins' resistances. Without the 4 pairs that mix most in those samples the mean factor was 1.6. Where two pairs' measurements differ by over 75%, it ordered them rightly 83% of the time. Through a layer of h-BN it was many orders of magnitude under the one measurement, whose transferred sheet may not have been in clean contact. We found no usable measurement for a conducting liner, a residue or a compound's join. As a second code, SIESTA with TBtrans repeated 88 of our smaller junctions in PBEsol, on the same structures and by the same formula. Of those, 53 had a liner or residue, and 81 were drawn at random. It gave no result on 2 more. It hadn't finished 2 more. Our DFT code's whole resistance differed from SIESTA's by a median 1.9%, and by at most 17%.", "adhesion": "Works of adhesion missed our lab check, on 12 similar pairs, nearly all with Cu. Clean cells at 0 K differed from the measurements, most of which were made hot, by 99% of their size on average (10 too high).", "our_tests_of_these_stacks": "In 12 stacks, longer leads with refined k-points moved the resistance by under 4%, but by 9% through graphene. In eight, denser k-points moved the work by under 1%. Relaxing 4 Å more of each lead moved the work by up to 3%, and the resistance by up to 4% in six joins and by 5, 9 and 21% through three crystalline films. In 11 such stacks drawn at random, a search of twice the effort from another seed found a form over 0.01 J/m² lower once, by 0.08 J/m². The match matters more: Mo(001) | TiN(001) | Mo(001) had about three times the resistance and twice the adhesion with Mo[100] along TiN[110], atom for atom, as with their cube axes aligned, at 8:9 cells. ", "limits": "The film has no vacancies or grain boundaries, and its atoms are at rest, so it lacks a real film's own resistivity, and its resistance needn't rise with its thickness. A real liner is often amorphous, off its formula or oxidised. A small repeat has no widely spaced misfit dislocations, and fixes the crystals' orientation and strain."}, "layers_in_r²SCAN": {"lower NiAl": {"crystal": "CsCl type", "surface_cells": 7, "principal_strains_in_the_plane_percent": [0.7, -0.3], "strain_along_the_normal_percent": -0.3}, "Ru": {"crystal": "hcp", "surface_cells": 13, "principal_strains_in_the_plane_percent": [0.5, -1.4], "height_from_its_lowest_atom_to_its_highest_A": 6.48, "mean_and_largest_distance_of_an_atom_from_its_crystal's_site_A": [0.05, 0.11], "least_angle_between_its_closest_rows_and_those_of_the_crystal_below_deg": 0}, "upper NiAl": {"crystal": "CsCl type", "surface_cells": 7, "principal_strains_in_the_plane_percent": [0.7, -0.3], "strain_along_the_normal_percent": -0.3, "least_angle_between_its_closest_rows_and_those_of_the_crystal_below_deg": 0}, "atoms_added_to_the_lower_and_the_upper_lead's_perfect_face": [0, 0]}, "resistance": {"by_method": {"r²SCAN": {"specific_resistance_fOhm_m2": 1.44, "conductance_per_fOhm_m2": 0.4147, "perfect_crystal's_ballistic_conductance_per_fOhm_m2": 1.03, "percent_of_channels_reflected": 59.7, "change_in_the_resistance_on_every_other_k_point_percent": 2.1}, "PBEsol": {"specific_resistance_fOhm_m2": 1.46, "conductance_per_fOhm_m2": 0.4118, "perfect_crystal's_ballistic_conductance_per_fOhm_m2": 1.03, "percent_of_channels_reflected": 60.2, "change_in_the_resistance_on_every_other_k_point_percent": 1.9}, "LAK": {"specific_resistance_fOhm_m2": 1.42, "conductance_per_fOhm_m2": 0.4172, "perfect_crystal's_ballistic_conductance_per_fOhm_m2": 1.03, "percent_of_channels_reflected": 59.3, "change_in_the_resistance_on_every_other_k_point_percent": 1.8}}, "range_across_methods_as_percent_of_their_mean": 2.7, "what_it_adds_to_a_via_of_10_by_10_nm_in_r²SCAN_ohm": 14.4}, "adhesion": {"Ru | upper NiAl": {"work_of_adhesion_J_m2": {"r²SCAN": 4.08, "PBEsol": 4.31, "RPBE": 3.42}, "work_functions_of_the_parted_faces_in_r²SCAN_eV": {"lower half": 5.02, "upper half": 4.85}}}, "with_copper_for_comparison": {"Cu(111) | 4 atomic planes of Ru(0001) | Cu(111)": {"specific_resistance_fOhm_m2": {"r²SCAN": 1.09, "PBEsol": 1.11, "LAK": 1.06}, "work_of_adhesion_J_m2": {"r²SCAN": 3.29, "PBEsol": 3.53, "RPBE": 2.54}}}, "bonds_and_charges_in_r²SCAN": {"lower NiAl | Ru": {"spacing_of_the_two_first_layers_A": 2.19, "their_ranges_of_heights_A": [0.13, 0.13], "pairs_of_the_two_materials": {"Al-Ru": {"shortest_A": 2.54, "within_3.19_A": {"per_nm2": 25.7, "mean_A": 2.7}}, "Ni-Ru": {"shortest_A": 2.55, "within_3.3_A": {"per_nm2": 27.0, "mean_A": 2.76}}}, "atoms_at_the_interface": {"lower NiAl": {"Al": {"atoms": 7, "mean_bader_charge_e": 1.96}, "Ni": {"atoms": 7, "mean_bader_charge_e": -1.42}}, "Ru": {"Ru": {"atoms": 13, "mean_bader_charge_e": -0.35}}}}, "Ru | upper NiAl": {"spacing_of_the_two_first_layers_A": 2.19, "their_ranges_of_heights_A": [0.13, 0.13], "pairs_of_the_two_materials": {"Ru-Al": {"shortest_A": 2.54, "within_3.19_A": {"per_nm2": 25.7, "mean_A": 2.7}}, "Ru-Ni": {"shortest_A": 2.55, "within_3.3_A": {"per_nm2": 27.0, "mean_A": 2.76}}}, "atoms_at_the_interface": {"Ru": {"Ru": {"atoms": 13, "mean_bader_charge_e": -0.35}}, "upper NiAl": {"Ni": {"atoms": 7, "mean_bader_charge_e": -1.42}, "Al": {"atoms": 7, "mean_bader_charge_e": 1.96}}}}, "the leads' deeper relaxed planes": {"lower NiAl": {"Al": {"atoms": 14, "mean_bader_charge_e": 1.93}, "Ni": {"atoms": 14, "mean_bader_charge_e": -1.9}}, "upper NiAl": {"Ni": {"atoms": 14, "mean_bader_charge_e": -1.9}, "Al": {"atoms": 14, "mean_bader_charge_e": 1.93}}}, "net_bader_charge_e_per_nm2": {"lower NiAl": 5.2, "Ru": -10.5, "upper NiAl": 5.2}}, "structure": {"about": "The relaxed slab. Its first 28 atoms and its next 28 are perfect crystal, which the lower and the upper lead continue.", "cell_A": [[7.0614, 0.0, 0.0], [-2.4106, 11.5516, 0.0], [0.0, 0.0, 40.0]], "atoms_A": [["Al", 2.325, 5.776, 8.52], ["Al", 4.663, 9.076, 8.52], ["Al", 2.35, 0.825, 8.52], ["Al", 4.687, 4.126, 8.52], ["Al", -0.036, 7.426, 8.52], ["Al", 2.301, 10.727, 8.52], ["Al", -0.012, 2.475, 8.52], ["Ni", -0.024, 4.951, 8.52], ["Ni", 2.313, 8.251, 8.52], ["Ni", 0.0, 0.0, 8.52], ["Ni", 2.338, 3.3, 8.52], ["Ni", 4.675, 6.601, 8.52], ["Ni", -0.049, 9.901, 8.52], ["Ni", 4.7, 1.65, 8.52], ["Al", 1.157, 4.126, 6.5], ["Al", 3.494, 7.426, 6.5], ["Al", -1.23, 10.727, 6.5], ["Al", 3.519, 2.475, 6.5], ["Al", -1.205, 5.776, 6.5], ["Al", 1.132, 9.076, 6.5], ["Al", 5.88, 0.825, 6.5], ["Ni", 5.868, 3.3, 6.5], ["Ni", 1.144, 6.601, 6.5], ["Ni", 3.482, 9.901, 6.5], ["Ni", 1.169, 1.65, 6.5], ["Ni", 3.506, 4.951, 6.5], ["Ni", -1.217, 8.251, 6.5], ["Ni", 3.531, 0.0, 6.5], ["Ni", 4.023, 9.724, 31.315], ["Ni", 1.685, 6.424, 31.315], ["Ni", -0.652, 3.123, 31.315], ["Ni", 1.661, 11.374, 31.315], ["Ni", -0.677, 8.074, 31.315], ["Ni", 4.047, 4.773, 31.315], ["Ni", 1.71, 1.473, 31.315], ["Al", 1.673, 8.899, 31.315], ["Al", -0.664, 5.599, 31.315], ["Al", 4.059, 2.298, 31.315], ["Al", -0.689, 10.549, 31.315], ["Al", 4.035, 7.249, 31.315], ["Al", 1.697, 3.948, 31.315], ["Al", 6.421, 0.648, 31.315], ["Ni", 2.854, 8.074, 33.335], ["Ni", 0.516, 4.773, 33.335], ["Ni", 5.24, 1.473, 33.335], ["Ni", 0.492, 9.724, 33.335], ["Ni", 5.216, 6.424, 33.335], ["Ni", 2.878, 3.123, 33.335], ["Ni", -1.87, 11.374, 33.335], ["Al", 0.504, 7.249, 33.335], ["Al", 5.228, 3.948, 33.335], ["Al", 2.891, 0.648, 33.335], ["Al", -1.858, 8.899, 33.335], ["Al", 2.866, 5.599, 33.335], ["Al", 0.529, 2.298, 33.335], ["Al", 2.842, 10.549, 33.335], ["Al", -1.237, 10.752, 14.619], ["Al", 3.513, 2.507, 14.561], ["Al", 5.849, 5.746, 14.581], ["Al", 1.175, 9.051, 14.63], ["Al", 5.852, 0.883, 14.609], ["Al", 1.142, 4.123, 14.533], ["Al", 3.535, 7.378, 14.629], ["Ni", 3.496, 9.91, 14.56], ["Ni", 1.149, 1.725, 14.521], ["Ni", 3.476, 4.908, 14.517], ["Ni", -1.161, 8.199, 14.56], ["Ni", 3.496, 0.057, 14.543], ["Ni", 5.872, 3.347, 14.504], ["Ni", 1.166, 6.528, 14.541], ["Al", 4.684, 9.076, 12.59], ["Al", 2.328, 0.825, 12.557], ["Al", 4.679, 4.129, 12.529], ["Al", -0.01, 7.426, 12.564], ["Al", 2.297, 10.725, 12.587], ["Al", -0.032, 2.477, 12.532], ["Al", 2.337, 5.777, 12.538], ["Ni", 2.347, 8.252, 12.598], ["Ni", 7.039, -0.002, 12.591], ["Ni", 2.329, 3.293, 12.508], ["Ni", 4.693, 6.616, 12.556], ["Ni", -0.038, 9.9, 12.61], ["Ni", 4.679, 1.637, 12.544], ["Ni", -0.03, 4.964, 12.513], ["Al", 3.498, 7.431, 10.543], ["Al", -1.23, 10.724, 10.556], ["Al", 3.518, 2.467, 10.523], ["Al", -1.21, 5.785, 10.525], ["Al", 1.138, 9.076, 10.557], ["Al", 5.878, 0.817, 10.539], ["Al", 1.152, 4.127, 10.519], ["Ni", 1.144, 6.604, 10.529], ["Ni", 3.485, 9.899, 10.545], ["Ni", 1.166, 1.646, 10.53], ["Ni", 3.502, 4.95, 10.522], ["Ni", -1.211, 8.259, 10.539], ["Ni", 3.529, -0.01, 10.539], ["Ni", 5.863, 3.301, 10.523], ["Ru", -1.368, 9.452, 16.805], ["Ru", 3.152, 8.634, 16.804], ["Ru", 0.619, 7.698, 16.766], ["Ru", 5.17, 6.863, 16.756], ["Ru", 2.649, 5.936, 16.733], ["Ru", 0.14, 5.053, 16.688], ["Ru", 4.688, 4.141, 16.71], ["Ru", 2.174, 3.226, 16.678], ["Ru", -0.352, 2.351, 16.716], ["Ru", 4.178, 1.413, 16.75], ["Ru", 1.64, 0.591, 16.754], ["Ru", 3.745, 11.206, 16.808], ["Ru", 1.185, 10.39, 16.803], ["Ru", -0.34, 10.639, 18.89], ["Ru", 4.192, 9.748, 18.92], ["Ru", 1.648, 8.859, 18.894], ["Ru", -0.87, 7.985, 18.903], ["Ru", 3.653, 7.09, 18.861], ["Ru", 1.136, 6.215, 18.853], ["Ru", 5.668, 5.316, 18.818], ["Ru", 3.151, 4.443, 18.818], ["Ru", 0.618, 3.541, 18.809], ["Ru", 5.158, 2.665, 18.825], ["Ru", 2.619, 1.762, 18.844], ["Ru", 0.09, 0.879, 18.862], ["Ru", 2.203, 11.526, 18.892], ["Ru", -1.361, 9.463, 21.027], ["Ru", 3.168, 8.562, 21.015], ["Ru", 0.651, 7.687, 21.014], ["Ru", 5.182, 6.79, 20.977], ["Ru", 2.665, 5.914, 20.97], ["Ru", 0.127, 5.02, 20.927], ["Ru", 4.669, 4.145, 20.939], ["Ru", 2.125, 3.256, 20.916], ["Ru", -0.406, 2.363, 20.947], ["Ru", 4.114, 1.477, 20.947], ["Ru", 1.575, 0.572, 20.977], ["Ru", 3.698, 11.241, 20.995], ["Ru", 1.16, 10.338, 21.013], ["Ru", -0.391, 10.653, 23.121], ["Ru", 4.146, 9.772, 23.16], ["Ru", 1.634, 8.86, 23.124], ["Ru", -0.88, 7.946, 23.141], ["Ru", 3.673, 7.069, 23.099], ["Ru", 1.151, 6.14, 23.073], ["Ru", 5.7, 5.308, 23.065], ["Ru", 3.164, 4.372, 23.028], ["Ru", 0.619, 3.554, 23.027], ["Ru", 5.127, 2.616, 23.036], ["Ru", 2.569, 1.8, 23.031], ["Ru", 0.025, 0.864, 23.086], ["Ru", 4.55, 0.038, 23.093], ["Ni", 2.865, 3.101, 25.276], ["Ni", -1.859, 11.292, 25.316], ["Ni", 2.877, 8.116, 25.315], ["Ni", 0.456, 4.812, 25.274], ["Ni", 5.271, 1.405, 25.294], ["Ni", 0.485, 9.677, 25.331], ["Ni", 5.183, 6.488, 25.292], ["Al", 0.536, 2.259, 25.217], ["Al", 2.842, 10.514, 25.28], ["Al", 0.502, 7.274, 25.247], ["Al", 5.184, 3.962, 25.206], ["Al", 2.913, 0.583, 25.229], ["Al", -1.847, 8.896, 25.3], ["Al", 2.817, 5.639, 25.203], ["Ni", 1.729, 1.469, 27.248], ["Ni", 4.027, 9.724, 27.328], ["Ni", 1.661, 6.404, 27.273], ["Ni", 6.397, 3.118, 27.225], ["Ni", 1.676, 11.382, 27.296], ["Ni", -0.677, 8.052, 27.318], ["Ni", 4.009, 4.768, 27.234], ["Al", 6.44, 0.642, 27.281], ["Al", 1.676, 8.89, 27.306], ["Al", -0.696, 5.592, 27.268], ["Al", 4.061, 2.293, 27.25], ["Al", -0.674, 10.541, 27.304], ["Al", 4.018, 7.242, 27.295], ["Al", 1.674, 3.943, 27.243], ["Ni", -1.868, 11.375, 29.306], ["Ni", 2.857, 8.073, 29.313], ["Ni", 0.509, 4.764, 29.296], ["Ni", 5.241, 1.481, 29.296], ["Ni", 0.496, 9.722, 29.313], ["Ni", 5.214, 6.418, 29.305], ["Ni", 2.874, 3.125, 29.29], ["Al", 2.841, 10.555, 29.313], ["Al", 0.507, 7.238, 29.308], ["Al", 5.221, 3.947, 29.278], ["Al", 2.891, 0.654, 29.298], ["Al", -1.854, 8.895, 29.316], ["Al", 2.86, 5.592, 29.291], ["Al", 0.528, 2.299, 29.28]]}, "run_times": ["r²SCAN relaxation of a bulk crystal, in our DFT code, 2 runs (2 atoms): 6 to 8 s each on 8 vCPUs (AMD EPYC).", "r²SCAN relaxation of the bulk crystals on their common plane lattice, in our DFT code (2 atoms): 107 s on 8 vCPUs (AMD EPYC).", "search for the stack's forms with the learned potentials PET-MAD-XS and PET-MAD, 2 runs (192 atoms): 876 to 1,073 s each on 16 vCPUs (AMD EPYC).", "r²SCAN relaxation of the stack, in our DFT code, 3 runs (192 atoms): 36 to 46 s each on one H200.", "r²SCAN single point, in our DFT code, 3 runs (70 to 192 atoms): 25 to 92 s each on one H200.", "r²SCAN relaxation of one of the parted halves, in our DFT code, 2 runs (70 to 122 atoms): 8 to 17 s each on one H200.", "PBEsol relaxation of a bulk crystal, in our DFT code (2 atoms): 8 s on 8 vCPUs (AMD EPYC).", "PBEsol single point, in our DFT code, 3 runs (70 to 192 atoms): 15 to 45 s each on one H200.", "RPBE relaxation of a bulk crystal, in our DFT code (2 atoms): 11 s on 8 vCPUs (AMD EPYC).", "RPBE single point, in our DFT code, 3 runs (70 to 192 atoms): 21 to 48 s each on one H200.", "r²SCAN transmission in our DFT code (332 atoms): 147 s on one H200.", "PBEsol transmission in our DFT code (332 atoms): 92 s on one H200.", "LAK transmission in our DFT code (332 atoms): 192 s on one H200."]}